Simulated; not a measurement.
{"formula": "Sr2PdO4", "space_group": "Pbam", "property": "infrared spectrum", "method": {"name": "r²SCAN, from the harmonic vibrations at Γ and the Born charges", "program": "dft", "known_error": "In our tests of r²SCAN on 200 measured infrared and Raman lines of 41 crystals, half of the frequencies were within 1.6% and nine in ten within 7%, soft ones worst, but no intensity was compared with a measurement."}, "notes": ["By symmetry, the optical modes are 6Ag + 6B1g + 3B2g + 3B3g, seen in Raman spectra alone; 3B1u + 7B2u + 7B3u, seen in infrared spectra alone; and 4Au, seen in neither.", "Only a few kinds of bond are examined in naming a mode's motion, so it may also stretch others.", "The lines are at their harmonic, transverse frequencies. Stability away from Γ wasn't calculated. Intensities are areas, averaged over directions and for a mole of the formula as it's written. A relative one has the largest as 100, and is null where symmetry forbids the line. Brackets give the direction of the field that is absorbed. Only the main shares of the kinetic energy are given."], "caution": "The crystal's structure or ground state is in some doubt; see the notes after the results.", "values": {"infrared_active_lines": 17, "strongest_line_cm-1": 338, "its_intensity_km_per_mol": 1402, "total_intensity_km_per_mol": 4362, "highest_polar_longitudinal_frequency_cm-1": 594, "lines": [{"frequency_cm-1": 78, "symmetry": "B2g", "relative_intensity": null, "raman_active": true, "kinetic_energy": "Sr 89%"}, {"frequency_cm-1": 80, "symmetry": "Ag", "relative_intensity": null, "raman_active": true, "kinetic_energy": "Sr 88%"}, {"frequency_cm-1": 116, "symmetry": "Au", "relative_intensity": null, "raman_active": false, "kinetic_energy": "Pd 76%, O 22%"}, {"frequency_cm-1": 116, "symmetry": "B2u (∥ b)", "relative_intensity": 0, "raman_active": false, "kinetic_energy": "Pd 68%, O 24%"}, {"frequency_cm-1": 120, "symmetry": "B3u (∥ a)", "relative_intensity": 0, "raman_active": false, "kinetic_energy": "Sr 84%"}, {"frequency_cm-1": 134, "symmetry": "B3g", "relative_intensity": null, "raman_active": true, "kinetic_energy": "Sr 100%"}, {"frequency_cm-1": 136, "symmetry": "Au", "relative_intensity": null, "raman_active": false, "kinetic_energy": "Sr 98%"}, {"frequency_cm-1": 145, "symmetry": "B1u (∥ c)", "relative_intensity": 3, "raman_active": false, "kinetic_energy": "Pd 46%, Sr 42%"}, {"frequency_cm-1": 153, "symmetry": "B3u (∥ a)", "relative_intensity": 7, "raman_active": false, "kinetic_energy": "Pd 54%, O 24%, Sr 22%"}, {"frequency_cm-1": 155, "symmetry": "Ag", "relative_intensity": null, "raman_active": true, "kinetic_energy": "Sr 99%"}, {"frequency_cm-1": 156, "symmetry": "B1g", "relative_intensity": null, "raman_active": true, "kinetic_energy": "Sr 92%"}, {"frequency_cm-1": 159, "symmetry": "B2u (∥ b)", "relative_intensity": 10, "raman_active": false, "kinetic_energy": "Sr 51%, Pd 35%"}, {"frequency_cm-1": 159, "symmetry": "B3u (∥ a)", "relative_intensity": 8, "raman_active": false, "kinetic_energy": "Pd 48%, Sr 37%, O 15%"}, {"frequency_cm-1": 223, "symmetry": "B1g", "relative_intensity": null, "raman_active": true, "kinetic_energy": "Sr 98%"}, {"frequency_cm-1": 229, "symmetry": "B2u (∥ b)", "relative_intensity": 10, "raman_active": false, "kinetic_energy": "Sr 88%"}, {"frequency_cm-1": 272, "symmetry": "Ag", "relative_intensity": null, "raman_active": true, "kinetic_energy": "O 95%"}, {"frequency_cm-1": 284, "symmetry": "B1g", "relative_intensity": null, "raman_active": true, "kinetic_energy": "O 96%"}, {"frequency_cm-1": 335, "symmetry": "Au", "relative_intensity": null, "raman_active": false, "kinetic_energy": "O 81%, Pd 19%", "motion": "stretches Pd–O"}, {"frequency_cm-1": 338, "symmetry": "B1u (∥ c)", "relative_intensity": 100, "raman_active": false, "kinetic_energy": "O 80%, Pd 20%", "motion": "stretches Pd–O"}, {"frequency_cm-1": 367, "symmetry": "Ag", "relative_intensity": null, "raman_active": true, "kinetic_energy": "O 93%"}, {"frequency_cm-1": 373, "symmetry": "B3g", "relative_intensity": null, "raman_active": true, "kinetic_energy": "O 100%"}, {"frequency_cm-1": 376, "symmetry": "B3u (∥ a)", "relative_intensity": 0, "raman_active": false, "kinetic_energy": "O 95%"}, {"frequency_cm-1": 378, "symmetry": "B2g", "relative_intensity": null, "raman_active": true, "kinetic_energy": "O 90%"}, {"frequency_cm-1": 379, "symmetry": "B2u (∥ b)", "relative_intensity": 0, "raman_active": false, "kinetic_energy": "O 90%"}, {"frequency_cm-1": 382, "symmetry": "B2g", "relative_intensity": null, "raman_active": true, "kinetic_energy": "O 99%", "motion": "stretches Pd–O"}, {"frequency_cm-1": 385, "symmetry": "B3u (∥ a)", "relative_intensity": 23, "raman_active": false, "kinetic_energy": "O 93%"}, {"frequency_cm-1": 385, "symmetry": "B3g", "relative_intensity": null, "raman_active": true, "kinetic_energy": "O 100%", "motion": "stretches Pd–O"}, {"frequency_cm-1": 410, "symmetry": "B1u (∥ c)", "relative_intensity": 43, "raman_active": false, "kinetic_energy": "O 89%"}, {"frequency_cm-1": 410, "symmetry": "Au", "relative_intensity": null, "raman_active": false, "kinetic_energy": "O 97%"}, {"frequency_cm-1": 463, "symmetry": "B1g", "relative_intensity": null, "raman_active": true, "kinetic_energy": "O 98%"}, {"frequency_cm-1": 467, "symmetry": "Ag", "relative_intensity": null, "raman_active": true, "kinetic_energy": "O 100%", "motion": "stretches Pd–O"}, {"frequency_cm-1": 468, "symmetry": "B2u (∥ b)", "relative_intensity": 14, "raman_active": false, "kinetic_energy": "O 86%", "motion": "stretches Pd–O"}, {"frequency_cm-1": 477, "symmetry": "B3u (∥ a)", "relative_intensity": 34, "raman_active": false, "kinetic_energy": "O 73%, Pd 26%", "motion": "stretches Pd–O"}, {"frequency_cm-1": 480, "symmetry": "B2u (∥ b)", "relative_intensity": 34, "raman_active": false, "kinetic_energy": "O 85%"}, {"frequency_cm-1": 492, "symmetry": "B1g", "relative_intensity": null, "raman_active": true, "kinetic_energy": "O 99%"}, {"frequency_cm-1": 509, "symmetry": "B2u (∥ b)", "relative_intensity": 23, "raman_active": false, "kinetic_energy": "O 76%, Pd 24%", "motion": "stretches Pd–O"}, {"frequency_cm-1": 540, "symmetry": "Ag", "relative_intensity": null, "raman_active": true, "kinetic_energy": "O 100%", "motion": "stretches Pd–O"}, {"frequency_cm-1": 553, "symmetry": "B1g", "relative_intensity": null, "raman_active": true, "kinetic_energy": "O 98%", "motion": "stretches Pd–O"}, {"frequency_cm-1": 568, "symmetry": "B3u (∥ a)", "relative_intensity": 2, "raman_active": false, "kinetic_energy": "O 79%, Pd 21%", "motion": "stretches Pd–O"}]}, "structure": {"cell": {"a": 6.094, "b": 9.835, "c": 3.312}, "sites": [["Sr", "4g", 0.0792, 0.3188, 0], ["Pd", "2b", 0, 0, 0.5], ["O", "4g", 0.1968, 0.0504, 0], ["O", "4h", 0.1292, 0.8112, 0.5]], "relaxed_in": "r²SCAN", "starting_structure": "a calculated one from the Open Quantum Materials Database"}, "ground_state": {"method": "r²SCAN", "program": "dft", "energy_above_hull_meV_per_atom": 80, "magnetic_order": "none"}, "notes_on_the_results": {"notes": ["The Born charges, as means over directions and each element's atoms, are 2.57 for Sr, 3.08 for Pd and −2.05 for O. A line's dipole needn't follow from the mean Born charges, since their principal values run from 2.00 to 3.47 for Sr, from 0.95 to 5.49 for Pd and from −3.27 to −0.96 for O.", "The remaining notes are on the crystal's structure and ground state.", "In our tests on compounds of Rh, Ir, Pd, Pt or Au with oxygen or a halogen, so narrow a gap in r²SCAN was typically 45 to 65% narrower than HSE06's, which may itself be too wide."]}, "run_times": {"this_property": ["r²SCAN DFPT Γ-point phonons, permittivity and Born charges with their ground state (14 atoms, 112 k-points, further k-points of its own for the field's response): 3.0 min on 16 vCPUs (Intel Xeon)."]}}